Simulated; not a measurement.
{"formula": "Na2CuPd2O6", "space_group": "C2/m", "property": "relaxed structure and formation energy", "method": {"name": "r²SCAN+U (U = 3 eV on Cu)", "program": "dft", "known_error": "On oxides, oxysalts and halides of mono- and divalent Cu in our tests, each left out of the fit of its elements' energies, it missed measured formation enthalpies by 0.02 eV per atom on average. Its competing phases and elements may have used any of our builds. Put on one zero, their energies agreed within 0.13 meV per atom in nine of ten, but about one magnetic run in fifty ended in another state."}, "notes": ["A learned potential took the relaxation's first steps, and DFT finished it. No distortion of lower symmetry was looked for, except any that an order of spins or orbitals brings, so the crystal may be unstable against one.", "The hull is built from a list of measured and predicted phases of these elements, in the same method. Most of those were relaxed by a learned potential and then loosely by DFT, which in a few left the potential's cell as it was.", "The energies of the metals with a U, and of O₂, F₂ and Cl₂, each have a shift that is fitted to measured formation enthalpies.", "A label such as O1 counts that element's sites, in the structure's order.", "The formation energy is relative to bcc Na, Cu's fitted energy, fcc Pd (ferromagnetic in r²SCAN, unlike the real metal; the moments lower that metal by about 10 meV per Pd atom) and O₂'s fitted energy.", "Our list of phases has no other structure of this formula, so none was compared.", "Its gap is called direct or indirect in the zone of the magnetic cell, which is twice as large as the crystal's primitive cell and folds its bands.", "In our tests on ten oxides and oxychlorides of divalent Cu, the gap in r²SCAN with a U missed measured ones by 0.4 eV on average, and was from 1.0 too narrow to 0.4 too wide.", "r²SCAN+U can choose the wrong magnetic order, or give one to a crystal that really has none.", "Where Cu is beyond divalent, the gap and the moments can be false: r²SCAN with a U gave both to LaCuO₃, whose films are paramagnetic metals (Wang et al., arXiv:2504.07369, 2025)."], "caution": "Some of these results are doubtful; see the notes after them.", "values": {"formation_energy_eV_per_atom": -1.059, "energy_above_hull_meV_per_atom": 0, "band_gap_eV": 1.41, "gap_is_direct": false, "least_direct_gap_eV": 1.49, "density_g_per_cm3": 5.38, "volume_Å3_per_atom": 11.74, "magnetic_order": "antiferromagnetic", "kind_of_order_is_decided_in_this_method": true, "net_moment_μB_per_formula_unit": 0.0, "dimensions_of_bonding": 3, "is_polar": false, "nearest_neighbours_Å": {"Cu–O": 1.95, "Pd–O": 2.0, "Na–O": 2.36}, "neighbours": {"Na": "6 O (2 at 2.36, 2 at 2.37 and 2 at 2.41 Å) [NaO₆ octahedron, angles 75 to 106°]", "Cu": "6 O (2 at 1.95 and 4 at 2.17 Å) [CuO₆ octahedron, uneven bonds, angles 79 to 101°]", "Pd": "6 O (2 at 2.00, 2 at 2.01 and 2 at 2.05 Å) [PdO₆ octahedron, angles 82 to 99°]", "O1": "1 Cu at 1.95 Å, 2 Pd at 2.05 Å and 2 Na at 2.41 Å", "O2": "2 Pd at 2.00 and 2.01 Å, 1 Cu at 2.17 Å and 2 Na at 2.36 and 2.37 Å"}, "shortest_distances_of_other_pairs_Å": {"Na–Na": 2.97, "Cu–Pd": 3.0, "Pd–Pd": 3.02, "Na–Cu": 3.18, "Na–Pd": 3.21}, "lowest_mixture_of_other_formulas": [{"formula": "Na2Pd3O7", "space_group": "P-1", "share_of_atoms": 0.545, "formation_energy_eV_per_atom": -0.968, "structure_is_by_analogy": true}, {"formula": "Na2PdO3", "space_group": "Fddd", "share_of_atoms": 0.273, "formation_energy_eV_per_atom": -1.326, "structure_is_by_analogy": true}, {"formula": "CuO", "space_group": "C2/c", "share_of_atoms": 0.182, "formation_energy_eV_per_atom": -0.813, "structure_is_from": "the Materials Project"}], "energy_above_that_mixture_meV_per_atom": -22}, "structure": {"cell": {"a": 5.161, "b": 9.302, "c": 5.626, "beta": 107.04}, "sites": [["Na", "4g", 0, 0.1597, 0], ["Cu", "2c", 0, 0, 0.5], ["Pd", "4h", 0, 0.3346, 0.5], ["O", "4i", 0.2652, 0, 0.3142], ["O", "8j", 0.234, 0.1798, 0.6986]], "relaxed_in": "r²SCAN+U (U = 3 eV on Cu)", "before_relaxation": {"source": "a calculated one from the Alexandria database", "space_group": "C2/m", "cell": {"a": 5.252, "b": 9.498, "c": 5.701, "beta": 107.13}, "sites": [["Na", "4g", 0, 0.16, 0], ["Cu", "2c", 0, 0, 0.5], ["Pd", "4h", 0, 0.3347, 0.5], ["O", "4i", 0.2621, 0, 0.3175], ["O", "8j", 0.233, 0.18, 0.6978]]}}, "notes_on_the_results": {"notes": ["The lowest orders that were compared lie within 1 meV per magnetic atom of each other, so in this method the crystal would order only below about 10 K, if at all, unless other pairs of spins couple more strongly.", "Through its 6 O, Na shares edges with 3 Na, 2 Cu and 4 Pd, and corners with 2 Cu and 4 Pd. Through its 6 O, Cu shares edges with 4 Na and 6 Pd, and corners with 4 Na. Through its 6 O, Pd shares edges with 4 Na, 3 Cu and 3 Pd, and corners with 4 Na.", "The relaxed crystal is itself among the listed phases, one from Alexandria.", "Occupations of the d shells' natural orbitals, out of 1 for each spin, with U = 3 eV on Cu: Cu, majority 1.00 × 3, 0.99 × 2 and minority 1.00 × 3, 0.99, 0.32.", "The electrons with a U may settle in several states, and this is the lowest that a search found in this cell."]}, "run_times": {"relaxation_and_ground_state": ["The learned potential PET-MAD, first guess at the structure, which DFT may not use (11 atoms): 11 s on 4 vCPUs (AMD EPYC).", "r²SCAN+U single point, 13 runs: from 8 s (11 atoms, 45 k-points, light settings) to 29 s (22 atoms, 32 k-points, spin-polarised, light settings) on 4 vCPUs (Intel Xeon), summing to 3.8 min.", "r²SCAN+U single point, 3 runs (spin-polarised): from 12 s (22 atoms, 32 k-points, light settings) to 28 s (22 atoms, 144 k-points) on 16 vCPUs (Intel Xeon), summing to 54 s.", "r²SCAN+U search for the lowest filling of the orbitals, 2 runs (spin-polarised, light settings): 13 s (11 atoms, 3×3×3 k-mesh) and 19 s (22 atoms, 12 k-points) on 4 vCPUs (Intel Xeon).", "r²SCAN+U relaxation (11 atoms, 80 k-points, spin-polarised, 6 steps): 17 s on 16 vCPUs (Intel Xeon).", "r²SCAN+U single point with band energies, 3 runs (22 atoms, 144 k-points, spin-polarised): from 32 s (bands at 30 k-points) to 74 s (bands at 159 k-points) on 16 vCPUs (Intel Xeon), summing to 2.8 min.", "Together these used 82 vCPU-minutes."]}}